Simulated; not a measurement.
{"formula": "SrMnO3", "space_group": "Pm-3m", "property": "lattice thermal conductivity", "of": {"temperature_K": 600}, "method": {"name": "the phonons' Boltzmann equation with three-phonon, four-phonon and isotope scattering but none by spins, and wave-like tunnelling between branches, on forces from r²SCAN+U", "program": "The DFT code, phono3py 4.13 and FourPhonon 1.3, with our own scripts for the force constants", "known_error": "In our tests near 300 K, some in PBEsol, crystals that were too anharmonic for this method or had imaginary modes came out at 0.3 to 4 times the measured value."}, "notes": ["The crystal is taken as perfectly ordered, and any mixing of its elements on one kind of site, as in a solid solution, would usually lower the conductivity, and greatly if their masses differ widely.", "The forces are those of the antiferromagnetic state that was calculated, at 0 K. Heat that the spins carry is left out, and so is their scattering of phonons. That scattering would lower the lattice's part, above all where the spins are disordered. In our test at 300 K, MnF₂, MnO and MnTe, and NiO and Fe₂O₃ with a U, came out at 0.7 to 1.4 times their measured conductivities, but Cr₂O₃ at 3.4 times.", "Wavevectors q are in the reciprocal axes of the conventional cell.", "The remaining notes are on the crystal's structure and ground state.", "In our tests on oxides, the gap in r²SCAN with a U missed measured ones by 0.5 eV on average, and was about as often too wide as too narrow.", "r²SCAN+U can choose the wrong magnetic order, or give one to a crystal that really has none."], "caution": "Some of these results are doubtful; see the notes after them.", "structure": {"cell": {"a": 3.798}, "sites": [["Sr", "1a", 0, 0, 0], ["Mn", "1b", 0.5, 0.5, 0.5], ["O", "3c", 0, 0.5, 0.5]], "relaxed_in": "r²SCAN+U (U = 1.7 eV on Mn)", "starting_structure": "a calculated one from the Materials Project"}, "values": {"conductivity_W_per_m_K": null}, "ground_state": {"method": "r²SCAN+U", "program": "dft", "energy_above_hull_meV_per_atom": 40, "magnetic_order": "antiferromagnetic"}, "notes_on_the_results": {"notes": ["The conductivity isn't settled, since at 600 K the calculated widths of its phonons are on average 8.6% of their frequencies, and we trust this perturbation theory only up to 8%. The fitted force constants give no imaginary phonon.", "The solution itself came to 4.21 W/(m K), as a mean over directions. That and the figures below may be far off, and count as no values. In our tests, crystals that were too anharmonic mostly came out at 0.4 to 0.9 times their measured conductivities, but CuI at 4 times. The force constants were fitted to the forces in 46 randomly displaced supercells, with Born charges found by perturbation theory with PBEsol+U, on the crystal as relaxed in that, with a U of 3.9 eV on Mn.", "The heat capacity is 3.55 MJ/(m³ K). In displacements as large as classical thermal motion's, the cubic forces are 22% of the harmonic ones. The strongest bonds set that figure, which says little of a loosely held atom. Over all the modes, most of which carry little heat, the phonons' widths are on average 8.6% of their frequencies. Four-phonon collisions make 21% of the scattering of those that carry the heat.", "Half of the heat is carried by phonons below 164 cm⁻¹, and nine tenths below 381, in a spectrum that reaches 788. Half is carried by free paths of over 1.7 nm, in modes that hold 5.9% of the heat capacity. Half is carried by phonons that are faster than 4.3 km/s, and half by those that live longer than 0.46 ps. These medians follow whichever modes still carry the heat, so more scattering can raise them.", "By frequency, in steps of 100 cm⁻¹ from zero, the shares of the heat are 34, 23, 15, 21, 3 and 4%, with 1% above 600. By branch, counted from the lowest at each wavevector, the first 6 carry 14, 15, 20, 4, 5 and 6%, and the other 9 together 36%.", "These are the 8 modes with the largest shares of the heat on this mesh of 2,197 wavevectors, each with its number of equivalent wavevectors, its frequency, speed and lifetime, and their joint share: branch 3 at q = (1/13, 1/13, 0), ×12, 72 cm⁻¹, 7.2 km/s, 4.8 ps, 4.8%; branch 3 at q = (1/13, 0, 0), ×6, 48 cm⁻¹, 7.2 km/s, 7.8 ps, 4.4%; branch 3 at q = (2/13, 1/13, 0), ×24, 108 cm⁻¹, 6.2 km/s, 2.8 ps, 3.1%; branch 1 at q = (1/13, 0, 0), ×6, 35 cm⁻¹, 5.0 km/s, 10 ps, 2.8%; branch 2 at q = (1/13, 0, 0), ×6, 35 cm⁻¹, 5.0 km/s, 10 ps, 2.8%; branch 2 at q = (1/13, 1/13, 0), ×12, 48 cm⁻¹, 4.8 km/s, 5.8 ps, 2.5%; branch 3 at q = (1/13, 1/13, 1/13), ×8, 89 cm⁻¹, 6.9 km/s, 3.4 ps, 1.8%; branch 3 at q = (2/13, 1/13, 1/13), ×24, 118 cm⁻¹, 5.5 km/s, 1.8 ps, 1.5%. The modes nearest Γ also stand for the longer waves that the mesh misses, so their shares, and those of the lowest frequencies, depend on the mesh. The four-phonon rates are sampled at random, so the lifetime and share of a mode that is scattered mostly that way can be far off.", "It would be 29% higher without four-phonon scattering, the same with one isotope of each element, and 4% lower by relaxation times, which treat every collision as resisting the flow. Tunnelling between modes gives 17% of it, or 0.73 W/(m K), which is left out of the shares of the heat above. Our own correction for the longest sound waves, which phono3py's mesh samples poorly, gives 7% of the conductivity. In grains of 100 nm, whose walls scatter every phonon, it is 3.87 W/(m K), or 92% as much. That includes 0.73 W/(m K) of tunnelling, which was calculated again with the walls' scattering added to the modes' widths. Of the heat in those grains, tunnelling aside, half is carried below 192 cm⁻¹ and nine tenths below 388, and the lowest three branches carry 44%. Tunnelling isn't calculated again for the mean values without four-phonon scattering and with one isotope of each element, but is held at 0.73 W/(m K).", "By the fitted force constants, the lowest optical mode at Γ is 182 cm⁻¹, with 54% of its kinetic energy on Sr, 27% on O and 19% on Mn; and the lowest mode of the waves that double the cell, at R, is 27 cm⁻¹, with 100% of its kinetic energy on O. Under 40 cm⁻¹ the fit can be off by tens of cm⁻¹, and can hide a weak instability. A mode can be low because its atoms are heavy, so these shares needn't show which atom is held most loosely.", "At 600 K its phonons are strongly damped. Heat then also shifts their frequencies, which is left out, and can change the value by a third or more.", "A separate calculation of its harmonic spectrum, by frozen waves, found no imaginary mode at its own wavevectors.", "The remaining notes are on the crystal's structure and ground state.", "The crystal lies 40 meV per atom above another structure of this formula, one from the Materials Project in space group C222_1."]}, "run_times": {"this_property": ["Drawing of randomly displaced supercells: 1 s on 4 vCPUs (AMD EPYC).", "r²SCAN+U single point, 50 runs (spin-polarised): from 9 s (30 atoms, 18 k-points) to 38 s (50 atoms, 30 k-points) on 16 vCPUs, summing to 14 min.", "PBEsol+U single point, 14 runs (10 atoms, spin-polarised): from 5 s (5×5×5 k-mesh) to 11 s (8×8×8 k-mesh) on 4 vCPUs, summing to 96 s.", "PBEsol+U search for the lowest filling of the orbitals, 2 runs (10 atoms, 3×3×3 k-mesh, spin-polarised, light settings): 2 s each on 4 vCPUs (AMD EPYC).", "PBEsol+U relaxation (10 atoms, 6×6×6 k-mesh, spin-polarised, 5 steps): 12 s on 4 vCPUs (Intel Xeon).", "PBEsol+U single point with band energies, 2 runs (10 atoms, 7×7×7 k-mesh, spin-polarised): 8 s (bands at 2 k-points) and 12 s (bands at 45 k-points) on 4 vCPUs.", "PBEsol+U DFPT permittivity and Born charges with their ground state (10 atoms, 7×7×7 k-mesh, 10×10×10 k-mesh for the field's response in a reduced basis, 12×12×12 k-mesh for the sum of the electric susceptibility, spin-polarised): 84 s on 16 vCPUs (AMD EPYC).", "phono3py and FourPhonon, phonon Boltzmann transport with three-phonon scattering and randomly sampled four-phonon processes, after a fit of force constants to given forces (5 atoms, 2,197 three-phonon q-points): 70 s on 16 vCPUs (Intel Xeon).", "Together these used 4.5 vCPU-hours."]}}